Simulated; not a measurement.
{"film": "amorphous In–Ga–Zn oxide (In:Ga:Zn = 5:1:3)", "defect": "one added H", "series": "Added H atoms in amorphous In–Ga–Zn oxide (In:Ga:Zn = 5:1:3), from site to site", "method": "Plane-wave PAW DFT in our DFT code, at the one k-point (¼, ¼, ¼) and at the film's own fixed lattice. r²SCAN found the structures, with the middle of a smooth cutoff at 330 eV in the searches and then at 540 eV. HSE06, DD-PBE0 and HISS are single points at those structures, at 510 eV. DD-PBE0 has 1/ε∞ = 0.255 of exact exchange, by the film's calculated ε∞, and HISS is a double range-separated hybrid. An even number of electrons was relaxed without spin, and then tested for a lower magnetic state in r²SCAN, but in the hybrids only at saddles with a narrow gap. \"HSE06, relaxed\" is no single point, but has each structure converged again in HSE06. At each charge DFT relaxed starting structures about the site, and for a full shell that stayed there a learned potential proposed more. The lowest form at the site was taken, which needn't be the lowest in the cell. Where hops were searched, it then settled, step by step, into any lower minimum that it reaches with its electrons kept, either over less than 0.2 eV or, if that minimum is no hop away, by a way no higher than its lowest hop. Values are for the settled form unless they say otherwise. H was searched throughout one sphere, of radius 3.5 Å about an O, so its forms lie at different places. At +1 it's a hydroxyl. At −1 it was searched as H⁻ on metal, and separately as a hydroxyl beside two electrons that metals trap within 4.2 Å of the H, and a level takes the lower of those in each method unless it says otherwise. That second search mostly began by drawing two metals together as the O between them made way. It had no learned potential, hops or settling, so how fast its form arises is unknown, and charge 0 wasn't started from it. A formation energy has the Fermi level at the conduction edge, counts O from ½O₂ and H from ½H₂ at rest, and has Kumagai and Oba's correction for a charge's images. A level (q/q′) is the Fermi level at which those charges tie. Levels are counted from the same method's conduction edge in the perfect cell, with its atoms at rest, so a negative one is in the gap and a positive one in the band. That edge is at Γ, from a 2×2×2 mesh. Electrons that spread over more than a quarter of the atoms are the band's, and give no value. Atoms' shares and charges, lengths and harmonic wavenumbers are r²SCAN's. A free energy adds the ideal gas and three modes for each atom that comes or goes, and no other change in the film's vibrations or edges. To see whether the glass itself had relaxed, each full shell's form was undone, with any missing O put back in the best of up to 25 holes. A form one hop away wasn't, and may include such a gain. It's the end of one of the lowest few hops, and others may end lower. In, Ga and Zn count as bonded to O within 2.65, 2.35 and 2.5 Å, and to H within 2.45, 2.2 and 2.25. A bond to O is broken or made if it passes that by 0.15 Å on both sides. Coordinates are in Å from the O, the vacant site, the H or the middle of two H.", "film's_making": "The film is modelled by 6 cubic, periodic and stoichiometric cells of 168 atoms, with no surface and no hydrogen of their own. A learned potential cooled each from a melt, at 10 K/ps from 1,900 to 700 K, at no pressure. 2 more of this film's cells were dropped for beginning to crystallise. r²SCAN relaxed the cells to zero pressure, though a cube keeps a shear stress of about 1 GPa, and aged them: it put a vacancy (neutral, and +2) or a proton at each O, or a hydride beside each metal atom, relaxed, undid that and relaxed again, and kept any form that was over 0.04 eV lower with no O–O or metal–metal bond. A wider search can still find lower ones. A sputtered or ALD film isn't made so, and its structure may differ.", "known_errors": "At 34 sites r²SCAN's search was repeated with twice the effort and another seed. Of their 60 forms, 49 kept their energy within 0.05 eV. Seven came out lower, by up to 0.4 eV (about 30% of r²SCAN's gap), and four higher, by up to 0.75. Forms in five compositions were relaxed again in cells eight times as large, in r²SCAN at the lower cutoff and with no new search. Some bare vacancies then gave their electrons to the band, and fell by 0.4 to 1.5 eV (30% of r²SCAN's gap or more), so the small cell can hold forms that a film wouldn't. They were all three neutral ones whose filled level lay within 0.3 eV of the conduction edge, three of 13 from there to 0.7, and seven of nine at +1 within 0.6, but none of 13 deeper forms. With electrons kept at the defect, 39 levels moved by 0.05 eV (root mean square; 4% of that gap), and 81 formation energies by 0.06, but 20 others, in which more than five atoms move over 0.5 Å, by 0.18 (15%). At the same structures, 16 r²SCAN levels differed in VASP by 0.04 eV, and 40 formation energies by 0.07 (root mean squares; 3 and 5% of the gap). From each method's conduction edge, 29 levels lay on average 0.57 eV higher in r²SCAN than in the RPA with G₀W₀'s edge, and 0.40 higher in HSE06 (19 and 14% of G₀W₀'s gap). DD-PBE0's and HISS's differed from the RPA's by 2 and 5% of it (root mean squares), though their gaps are 17% wider. Those tests were made before the hydroxyl was searched at −1. With about twice the starts its energy stayed within 0.05 eV at 17 of 24 sites, fell at six, by up to 0.3 eV (about 25% of r²SCAN's gap), and rose at one, by 0.4. A site then also starts from the whole cell's other minima, which lowered about one in eight, by a median of 0.3 eV and up to 1.2. Others may be missed by as much. In cells eight times as large, 20 forms with two electrons trapped beside one H were relaxed again too. Five of the nine whose filled level lay over r²SCAN's conduction edge or within 0.3 eV of it gave them to the band, but none of 11 deeper ones. With their electrons kept, their levels moved by 0.05 eV (root mean square; 3% of r²SCAN's gap). With the hydroxyl, 13 r²SCAN levels differed in VASP by 0.02 eV (2% of the gap), and 11 lay on average 0.57 eV over the RPA's, HSE06's 0.36 over, DD-PBE0's 0.04 under and HISS's 0.06 over (19, 12, 1 and 2% of G₀W₀'s gap). The correction for images puts its whole charge at the H, which by a model of two point charges lowers its level by about 0.02 eV.", "lab_check": "We found no measured thermodynamic level or formation energy of this defect in an amorphous film, so those and their trends with composition are unchecked. r²SCAN and HSE06 make H a shallow donor in crystalline ZnO, In₂O₃ and β-Ga₂O₃, as H or muonium is observed to be, while DD-PBE0 and HISS put its (+1/−1) level 0.3 eV under β-Ga₂O₃'s conduction edge. In dense amorphous InGaZnO₄ each method makes the lowest H⁺ stabler than the lowest H⁻ up to the conduction edge, in all eight cells, and in HSE06 no neutral atom was stable at any of 58 sites, as measured carriers and muons imply. A hydroxyl beside two trapped electrons, which was searched after that check, is stabler than the cell's lowest H⁺ at the edge in one of them in DD-PBE0 and HISS, and in none in r²SCAN or HSE06. With no bar set, H⁻'s filled level there (at the 50 or so sites where it stood out from the valence band) was on average 27% shallower in HSE06 than a measured state that grows with H but may be OH's, and 3 to 6% deeper in HISS and DD-PBE0. Five of hydrogen's harmonic wavenumbers in crystalline ZnO and In₂O₃ were 5.3% from measured ones in r²SCAN (root mean square, with the stretches' anharmonicity taken out), which just misses our bar of 5%. HSE06's gap of amorphous InGaZnO₄ is 21% under measured ones, and DD-PBE0's and HISS's are 8 to 9% over.", "cell": {"atoms": "In40 Ga8 Zn24 O96", "side_Å": 12.97, "film's_density_g/cm³": 6.31}, "site": "cell 5, site 89, an O that was chosen at random, apart from its cell's others", "cell's_gap_eV": {"r²SCAN": 0.99, "HSE06": 2.06, "DD-PBE0": 2.79, "HISS": 2.96, "HSE06, relaxed": 2.12}, "calculated_static_permittivity_in_the_correction": 14.3, "charges": [{"charge": "+1", "starting_structures": "52, of which 12 went to another place or bonding", "hydrogen_is": "a hydroxyl", "hydrogen": [{"nearest_O_Å": 0.975, "next_O_Å": 2.03, "between_those_O_Å": 2.97, "nearest_O's_metals": "Zn at 2.20 Å (5 O), In at 2.25 Å (6 O), In at 2.32 Å (5 O), In at 2.46 Å (6 O)", "Bader_charge_e": 0.59}], "from_the_chosen_site_Å": 3.43, "film's_change": {"furthest_move": "O by 0.59 Å", "move_over_0.5_Å": "1 O", "bonds_broken": "1 In–O", "bonds_made": "1 Zn–O"}, "atoms_within_3.5_Å_xyz": "H 0.00 0.00 0.00; O -0.24 0.49 0.81; O 0.47 -1.48 -1.30; O -1.18 1.21 -1.81; O 1.86 1.31 -1.01; Zn -1.73 1.89 0.02; In 0.92 -0.90 2.27; O -0.64 -2.08 1.54; In 1.33 2.09 1.01; In 0.71 0.32 -2.59; In -1.27 -2.41 -0.60; O -2.76 -1.10 0.11; O 2.51 0.38 1.60; In -2.16 -0.41 2.06; Zn 3.24 0.12 -0.24; O -0.52 3.26 0.79", "H's_wavenumbers_cm⁻¹": [3544, 927, 868], "formation_energy_eV": {"r²SCAN": -1.14, "HSE06": -1.06, "DD-PBE0": -0.75, "HISS": -0.78, "HSE06, relaxed": -0.98}, "of_which_the_images'_correction_in_r²SCAN_eV": 0.09, "to_add_for_a_free_energy_eV": {"for its H, against 0.05 bar of H₂": {"100 °C": 0.45, "250 °C": 0.57}}}, {"charge": "0", "searched_without": "any start from the hydroxyl beside trapped electrons, which with one electron may be a form too, and the lowest", "starting_structures": "2, of which 1 trapped their charge elsewhere in the film and 1 gave electrons to the conduction band", "no_form": "r²SCAN found none here, and the hybrids weren't tried."}, {"charge": "−1", "searched_as": "H⁻ on metal", "starting_structures": "45, of which 3 went to another place or bonding and 10 gave electrons to the conduction band", "hydrogen_is": "H on metal", "hydrogen": [{"nearest_O_Å": 2.574, "its_metals": "In at 1.96 Å (5 O), In at 1.96 Å (5 O)", "Bader_charge_e": -0.49}], "from_the_chosen_site_Å": 2.59, "film's_change": {"furthest_move": "O by 0.91 Å", "move_over_0.5_Å": "1 O", "bonds_made": "1 In–O"}, "atoms_within_3.5_Å_xyz": "H 0.00 0.00 0.00; In -0.70 -1.80 0.30; In 1.15 1.25 0.98; O -2.49 -0.50 0.44; O 2.60 -0.10 0.16; Zn -0.29 -0.17 -2.61; O -0.19 -1.91 -1.83; O -0.66 2.21 1.64; O 1.24 -0.09 2.56; O 1.27 -2.70 0.58; Zn -2.18 0.95 1.89; O 1.36 0.88 -2.67; Ga 2.70 0.11 -1.66; O -1.97 0.80 -2.37; O 1.22 2.93 -0.36; Ga -3.22 0.07 -1.20", "H's_wavenumbers_cm⁻¹": [1378, 793, 716], "highest_filled_Kohn–Sham_level_with_over_8%_on_H,_where_near_or_over_the_valence_edge_eV": {"HSE06": -2.11, "HISS": -2.88, "HSE06, relaxed": -2.06}, "formation_energy_eV": {"r²SCAN": 1.18, "HSE06": 1.05, "DD-PBE0": 0.71, "HISS": 0.59, "HSE06, relaxed": 1.02}, "of_which_the_images'_correction_in_r²SCAN_eV": 0.1, "to_add_for_a_free_energy_eV": {"for its H, against 0.05 bar of H₂": {"100 °C": 0.29, "250 °C": 0.41}}}, {"charge": "−1", "searched_as": "a hydroxyl beside two trapped electrons", "starting_structures": "98, of which 58 gave electrons to the conduction band, 2 went to another place or bonding and 4 trapped their charge elsewhere in the film", "hydrogen_is": "a hydroxyl", "hydrogen": [{"nearest_O_Å": 0.965, "next_O_Å": 2.15, "between_those_O_Å": 2.69, "nearest_O's_metals": "In at 2.20 Å (5 O), In at 2.21 Å (6 O), Zn at 2.38 Å (5 O)", "Bader_charge_e": 0.56}], "trapped_electrons": {"of_the_highest_filled_level": "Ga with 3 O has 23% (and gains 0.73 e), In with 5 O has 13% (and gains 0.36 e)", "closest_of_those_metals": "Ga–In at 2.64 Å, against 3.21 in the perfect film"}, "from_the_chosen_site_Å": 3.07, "film's_change": {"furthest_move": "O by 2.97 Å", "move_over_0.5_Å": "2 O", "bonds_broken": "1 In–O and 1 Ga–O", "bonds_made": "2 In–O"}, "atoms_within_3.5_Å_xyz": "H 0.00 0.00 0.00; O 0.82 -0.50 -0.02; O -1.71 -1.17 0.58; O 0.08 1.57 1.79; O -1.18 0.15 -2.20; Zn 0.54 -0.81 -2.37; Zn -1.41 0.31 2.12; In 0.05 -2.54 0.37; In 2.04 0.61 1.44; Ga -2.45 -0.60 -1.06; O 2.06 2.25 -0.07; O 0.56 -2.63 -1.74; In 0.27 3.26 0.35; O 2.17 0.25 -2.52; Zn 1.77 2.15 -2.06; Zn -1.71 2.15 -2.15", "H's_wavenumbers_cm⁻¹": [3741, 845, 697], "trapped_electrons'_Kohn–Sham_level_eV": {"r²SCAN": -0.47, "HSE06": -1.09, "DD-PBE0": -1.79, "HISS": -1.7, "HSE06, relaxed": -1.08}, "formation_energy_eV": {"r²SCAN": 1.02, "HSE06": 0.84, "DD-PBE0": 0.51, "HISS": 0.48, "HSE06, relaxed": 0.8}, "of_which_the_images'_correction_in_r²SCAN_eV": 0.09, "to_add_for_a_free_energy_eV": {"for its H, against 0.05 bar of H₂": {"100 °C": 0.44}}, "relaxed_at_+1,_in_r²SCAN_at_the_lower_cutoff": {"over_the_form_given_at_+1_eV": 1.66, "film's_furthest_atom_from_its_first_place_Å": 2.52}}], "level_(+1/−1)_from_the_conduction_edge_eV": {"r²SCAN": 1.08, "HSE06": 0.95, "DD-PBE0": 0.63, "HISS": 0.63, "HSE06, relaxed": 0.89}, "that_level_with_each_form_at_−1_eV": {"searched as H⁻ on metal": {"r²SCAN": 1.16, "HSE06": 1.05, "DD-PBE0": 0.73, "HISS": 0.69, "HSE06, relaxed": 1.0}, "searched as a hydroxyl beside two trapped electrons": {"r²SCAN": 1.08, "HSE06": 0.95, "DD-PBE0": 0.63, "HISS": 0.63, "HSE06, relaxed": 0.89}}, "stable_charge_at_the_conduction_edge,_before_any_hop": {"r²SCAN": "+1", "HSE06": "+1", "DD-PBE0": "+1", "HISS": "+1", "HSE06, relaxed": "+1"}, "those_methods_agree_on_it": true, "notes": ["In the second form at −1, the film doesn't go back once the defect is undone, but in r²SCAN stays 1.74 eV over where it began."], "note_on_the_runs": "A run of rough relaxations has up to four, with the time of all and the steps of the longest.", "run_times": ["rough r²SCAN relaxations of a search, in our DFT code, 31 runs (168 to 169 atoms): 63 to 518 s each on 8 vCPUs (AMD EPYC, Intel Xeon).", "relaxations with a learned potential, and not DFT, 2 runs (169 atoms): 7 to 8 s each on one shared H100.", "r²SCAN relaxation and single point, in our DFT code, 5 runs (168 to 169 atoms): 157 to 289 s each on 8 vCPUs (AMD EPYC).", "single points in HSE06, DD-PBE0, HISS, with the search for lower states, in our DFT code, 3 runs (168 to 169 atoms): 38 to 59 s each on one H200.", "HSE06 relaxation and single point, in our DFT code, 3 runs (168 to 169 atoms): 24 to 34 s each on one H200.", "r²SCAN force constants by finite differences, in our DFT code, 3 runs (169 atoms): 284 to 518 s each on 8 vCPUs (AMD EPYC).", "the molecule H₂ in each method, in our DFT code (2 atoms): 44 s on one H200.", "rough r²SCAN relaxations of a search, in our DFT code, 27 runs (168 to 169 atoms): 180 to 2,637 s each on 4 vCPUs (AMD EPYC, Intel Xeon).", "single points in HSE06, DD-PBE0, HISS, with the search for lower states, in our DFT code (169 atoms): 112 s on one H100.", "HSE06 relaxation and single point, in our DFT code (169 atoms): 26 s on one H100.", "single points in r²SCAN, HSE06, DD-PBE0, HISS, with the search for lower states, in our DFT code (168 atoms): 136 s on one H200.", "single points in HSE06, with the search for lower states, in our DFT code (168 atoms): 36 s on one H200."]}